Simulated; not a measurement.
{"formula": "C12H12CdCl2N2", "space_group": "C2/c", "property": "band gap under pressure", "method": {"name": "r²SCAN+rVV10, from cells of slightly less and more volume with the shape and atoms relaxed, at 0 K", "program": "dft", "known_error": "In our tests of r²SCAN on nine mostly stiff crystals without moments, the gap's dE/d ln V was on average 1.0 eV from the measured one and its dE/dP 7 meV per GPa, though a soft crystal's error per GPa can be many times that."}, "notes": ["Its molecules, chains or layers are only weakly bound to one another, so the modulus, and any slope per GPa, is rough.", "The remaining notes are on the crystal's structure and ground state.", "The gap in r²SCAN+rVV10 is typically 20 to 30% too narrow, by our tests."], "structure": {"cell": {"a": 19.639, "b": 9.217, "c": 7.097, "beta": 105.62}, "sites": [["N", "8f", 0.0645, 0.2041, 0.3815], ["H", "8f", 0.0504, 0.1583, 0.8327], ["H", "8f", 0.1492, 0.3187, 0.5457], ["H", "8f", 0.1699, 0.1458, 0.0454], ["H", "8f", 0.2358, 0.2855, 0.3044], ["H", "8f", 0.2493, 0.0679, 0.8385], ["H", "8f", 0.2167, 0.4647, 0.3612], ["Cd", "4e", 0, 0.4136, 0.25], ["C", "8f", 0.0359, 0.0751, 0.3179], ["C", "8f", 0.0731, 0.053, 0.8786], ["C", "8f", 0.13, 0.2104, 0.4988], ["C", "8f", 0.1411, 0.0456, -0.0004], ["C", "8f", 0.172, 0.0886, 0.5606], ["C", "8f", 0.2457, 0.1026, 0.6889], ["Cl", "8f", 0.0826, 0.4174, 0.9959]], "relaxed_in": "r²SCAN+rVV10", "starting_structure": "a measured one from the Crystallography Open Database"}, "values": {"gap_slope_with_pressure_meV_per_GPa": -122, "gap_slope_with_log_volume_eV": 1.8, "least_direct_gap_slope_with_log_volume_eV": 2.04, "hydrostatic_bulk_modulus_GPa": 14.8}, "ground_state": {"method": "r²SCAN+rVV10", "program": "dft", "energy_above_hull_meV_per_atom": 153, "band_gap_eV": 3.01, "magnetic_order": "none"}, "notes_on_the_results": {"notes": ["With 2% less and more volume (steps of 0.02 in ln V), and the shape and atoms relaxed, the pressure changes by +0.32 and −0.27 GPa, which is a bulk modulus of 14.8 GPa. Each 1% of volume changes a by 0.50%, b by 0.20% and c by 0.39%, and the angles too.", "The r²SCAN+rVV10 gap changes by −39 meV when squeezed and by +33 meV when stretched, so dE/d ln V is 1.80 eV and dE/dP is −122.0 meV per GPa.", "The least direct gap changes by −42 meV when squeezed and by +39 meV when stretched, so its dE/d ln V is 2.04 eV and its dE/dP is −138.0 meV per GPa.", "The remaining notes are on the crystal's structure and ground state.", "Its volume ends 5% smaller than in the measured structure from which it began. The calculation leaves out thermal and zero-point expansion."]}, "run_times": {"this_property": ["r²SCAN+rVV10 relaxation in a fixed cell, 9 runs (58 atoms, 64 k-points): from 19 s (1 step) to 73 s (9 steps) on 16 vCPUs, summing to 7.1 min.", "r²SCAN+rVV10 single point with band energies, 3 runs (58 atoms, 16 k-points): from 11 s (bands at 24 k-points) to 17 s (bands at 22 k-points) on 16 vCPUs (AMD EPYC), summing to 43 s.", "Together these used 2.1 vCPU-hours."]}}